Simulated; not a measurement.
{"material": "MoRh₃ on GaP(001)", "family": "metallic compounds on III–V and II–VI semiconductors", "design": {"semiconductor": "GaP", "face": "(001)", "contact": "MoRh3"}, "name": "MoRh₃ on GaP(001)", "semiconductor": "GaP", "semiconductor_face": "(001)", "contact": "MoRh3", "contact_structure": "relaxed from COD 1523677", "contact_space_group": "P6_3/mmc", "spin": "none, so any magnetic order is left out", "terminating_element": null, "segregated_element": null, "method": "Periodic cells of alternating semiconductor and contact, each with two interfaces and its own orientation of the contact, which takes the strain. The learned potential PET-MAD chose each cell's endings and arrangement. Our DFT code then relaxed all but the semiconductor's middle in r²SCAN (PAW, 480 eV). A barrier joins r²SCAN's Fermi level to the bulk's HSE06 band edges through the electrostatic potential in that middle, with spin–orbit coupling in the valence edge. It and the interface energy are means of the cell's two interfaces. The interface energy is against the bulk semiconductor and the strained contact, whose strain energy is the learned potential's, at the chemical potentials given, which are in the middle of any range that is left free, and against the pure element for any added atoms. That with no reservoir has each cell at the potentials that favour it least, of those that the two crystals allow. A relaxation has settled once its forces are under 0.12 eV/Å and the next step promises under 0.03 eV, or once they are under 0.35 eV/Å and two steps have gained under 0.03 eV.", "check_against_measurements": {"summary": "This method failed its comparison with measurements on such contacts. Against 47 published barriers of cleanly laid contacts on III–V crystals, nearly all pure metals and two on an antimony-covered face, it was 0.30 eV off (root mean square), and 0.19 eV too low on average. The difference between two contacts on one crystal was 0.22 eV off, which is worse than the 0.17 eV of predicting none, though the difference between two semiconductors under one metal did beat that. These compounds, the ordered alloys and interface energies are unchecked. So these values are this method's, and aren't known to be a real contact's.", "properties": {}}, "notes": ["every interface is clean and at 0 K; the search lets the outer 3 to 4 Å of each crystal mix, which for a reactive metal can take up most or all of the contact, as that may be only 11 Å thick", "the search is short and can miss the lowest arrangement, and the barriers have no image lowering or band bending", "the k-mesh is shifted to leave out the zone's centre, so states at a band's very edge aren't sampled; a negative barrier means that the Fermi level lies in the band, and its size is rough", "VASP supplied the band edges' small steps from the k-mesh to the true extrema, and the spin–orbit shift"], "caution": "Some of these results are doubtful; see the notes after them.", "electron_barrier_eV": 1.29, "hole_barrier_eV": 0.95, "hse06_band_gap_eV": 2.23, "interface_energy_J_per_m2": 0.49, "interface_energy_with_no_reservoir_J_per_m2": 1.01, "values_are": "means over the cells", "cells_without_a_result": 0, "barrier_standard_error_eV": 0.12, "barrier_standard_error_is": "from the difference between a cell's two interfaces", "chemical_potentials_against_the_elements_eV": {"Ga": -0.53, "P": -0.53, "Mo": -0.52, "Rh": -0.17}, "cells": [{"contact_face": "(10-10)", "contact_strains_percent": [0.5, -0.2], "area_angstrom2": 118.8, "formula": "Ga64Mo20P72Rh83", "electron_barrier_eV": 1.34, "hole_barrier_eV": 0.89, "interface_energy_J_per_m2": 0.41, "rough_electron_barriers_at_the_semiconductors_upper_and_lower_faces_from_the_field_in_its_middle_eV": [1.41, 1.28], "depth_of_the_deepest_atom_whose_bonding_differs_from_the_bulks_angstrom": 5.4, "k_mesh": [6, 2, 1], "largest_force_eV_per_angstrom": 0.113, "relaxation_settled": true, "thickest_mixed_layer_angstrom": 2.6, "contact_atoms": 103, "contact_atoms_over_3.6_angstrom_from_the_semiconductors": 42, "structure_from_the_learned_potential": {"lattice_angstrom": [[3.854, 3.854, 0.0], [-15.415, 15.415, 0.0], [5.261, -4.601, 34.748]], "species": ["Mo", "Rh", "Rh", "Rh", "Mo", "Rh", "Rh", "Mo", "Mo", "Mo", "Rh", "Rh", "Rh", "Rh", "Rh", "Rh", "Rh", "Rh", "Rh", "Rh", "P", "P", "Rh", "Rh", "Rh", "Rh", "Rh", "P", "Rh", "P", "Rh", "P", "P", "Rh", "P", "Rh", "Rh", "Rh", "P", "Ga", "Ga", "Ga", "Rh", "Ga", "Ga", "Ga", "Ga", "Ga", "P", "P", "P", "P", "P", "P", "P", "P", "Ga", "Ga", "Ga", "Ga", "Ga", "Ga", "Ga", "Ga", "P", "P", "P", "P", "P", "P", "P", "P", "Ga", "Ga", "Ga", "Ga", "Ga", "Ga", "Ga", "Ga", "P", "P", "P", "P", "P", "P", "P", "P", "Ga", "Ga", "Ga", "Ga", "Ga", "Ga", "Ga", "Ga", "P", "P", "P", "P", "P", "P", "P", "P", "Ga", "Ga", "Ga", "Ga", "Ga", "Ga", "Ga", "Ga", "P", "P", "P", "P", "P", "P", "P", "P", "Ga", "Ga", "Ga", "Ga", "Ga", "Ga", "Ga", "Ga", "P", "P", "P", "P", "P", "P", "P", "P", "Ga", "Ga", "Ga", "Ga", "Ga", "Ga", "Ga", "Ga", "P", "P", "P", "P", "P", "P", "P", "P", "Ga", "Ga", "Ga", "Ga", "Ga", "Ga", "Ga", "Ga", "P", "Rh", "Rh", "P", "P", "P", "Rh", "P", "P", "Rh", "Rh", "P", "Rh", "Rh", "Rh", "Rh", "Rh", "Rh", "P", "Rh", "Rh", "Rh", "Rh", "Rh", "Rh", "Rh", "Rh", "Rh", "Rh", "Mo", "Mo", "Mo", "Mo", "Rh", "Rh", "Rh", "Rh", "Mo", "Rh", "Rh", "Rh", "Rh", "Rh", "Rh", "Mo", "Mo", "Mo", "Mo", "Mo", "Rh", "Rh", "Rh", "Rh", "Rh", "Rh", "Rh", "Rh", "Rh", "Rh", "Rh", "Rh", "Rh", "Rh", "Rh", "Rh", "Rh", "Rh", "Rh", "Rh", "Mo", "Mo", "Mo", "Mo", "Mo", "Rh", "Rh", "Rh", "Rh", "Rh"], "cartesian_positions_angstrom": [[-13.872, 16.831, -13.805], [-2.668, 9.495, -13.69], [-11.934, 18.79, -13.695], [-5.759, 12.576, -13.524], [-4.597, 7.512, -13.649], [-8.862, 15.758, -13.478], [0.475, 6.353, -13.516], [-7.702, 10.678, -13.468], [-10.781, 13.77, -13.425], [-1.532, 4.52, -13.525], [-11.419, 16.311, -12.895], [-8.294, 13.205, -12.71], [-4.046, 5.096, -12.847], [-5.156, 9.973, -12.726], [-2.114, 6.969, -12.777], [-13.352, 14.407, -12.737], [-7.056, 8.141, -12.739], [-10.236, 11.315, -12.623], [-0.823, 1.896, -12.615], [1.048, 3.844, -12.643], [3.043, 3.578, -11.423], [-4.645, 7.939, -11.275], [-6.792, 11.655, -11.102], [-2.457, 3.697, -11.214], [-13.656, 16.894, -11.278], [-9.76, 14.784, -11.09], [-8.693, 9.705, -11.082], [-4.535, 11.271, -11.001], [-2.792, 9.227, -10.972], [-0.909, 7.79, -10.989], [-0.457, 5.512, -10.879], [-7.319, 14.119, -10.77], [-12.027, 15.209, -10.93], [-11.866, 12.961, -10.772], [-0.252, 3.112, -10.683], [-11.08, 17.355, -10.482], [-6.506, 8.15, -9.89], [-0.311, 0.994, -9.622], [-7.233, 10.254, -9.41], [-2.12, 5.595, -9.074], [1.317, 5.869, -9.166], [-10.121, 13.428, -8.992], [-3.98, 7.666, -8.842], [-5.075, 5.424, -8.947], [-9.608, 9.733, -8.723], [-13.27, 13.364, -8.72], [-4.073, 10.106, -8.733], [2.372, 1.795, -8.82], [2.058, 3.857, -7.711], [-5.758, 11.544, -7.528], [-6.02, 7.458, -7.65], [-1.856, 7.496, -7.565], [-2.025, 3.756, -7.554], [-9.654, 15.28, -7.46], [-9.685, 11.658, -7.464], [-13.42, 15.343, -7.442], [-7.758, 7.755, -6.064], [-7.712, 11.565, -6.141], [-3.805, 3.841, -6.08], [-3.818, 7.705, -6.173], [3.858, 3.866, -6.15], [0.007, 3.841, -6.248], [-11.598, 11.547, -6.104], [-11.528, 15.414, -6.075], [-7.708, 9.634, -4.769], [-7.708, 13.488, -4.769], [-3.854, 5.781, -4.769], [-3.854, 9.634, -4.769], [0.0, 1.927, -4.769], [0.0, 5.781, -4.769], [-11.561, 13.488, -4.769], [-11.561, 17.342, -4.769], [-5.781, 5.781, -3.406], [-5.781, 9.634, -3.406], [-1.927, 1.927, -3.406], [-1.927, 5.781, -3.406], [-9.634, 17.342, -3.406], [1.927, 1.927, -3.406], [-9.634, 9.634, -3.406], [-9.634, 13.488, -3.406], [-5.781, 7.708, -2.044], [-5.781, 11.561, -2.044], [-1.927, 3.854, -2.044], [-1.927, 7.708, -2.044], [-13.488, 15.415, -2.044], [1.927, 3.854, -2.044], [-9.634, 11.561, -2.044], [-9.634, 15.415, -2.044], [-3.854, 3.854, -0.681], [-3.854, 7.708, -0.681], [3.854, 3.854, -0.681], [0.0, 3.854, -0.681], [-11.561, 11.561, -0.681], [-11.561, 15.415, -0.681], [-3.854, 11.561, -0.681], [-7.708, 11.561, -0.681], [-3.854, 5.781, 0.681], [-3.854, 9.634, 0.681], [0.0, 1.927, 0.681], [0.0, 5.781, 0.681], [-11.561, 13.488, 0.681], [-11.561, 17.342, 0.681], [-7.708, 9.634, 0.681], [-7.708, 13.488, 0.681], [-1.927, 1.927, 2.044], [-1.927, 5.781, 2.044], [-9.634, 17.342, 2.044], [1.927, 1.927, 2.044], [-9.634, 9.634, 2.044], [-9.634, 13.488, 2.044], [-5.781, 5.781, 2.044], [-5.781, 9.634, 2.044], [-1.927, 3.854, 3.406], [-1.927, 7.708, 3.406], [-13.488, 15.415, 3.406], [1.927, 3.854, 3.406], [-9.634, 11.561, 3.406], [-9.634, 15.415, 3.406], [-5.781, 7.708, 3.406], [-5.781, 11.561, 3.406], [3.854, 3.854, 4.769], [0.0, 3.854, 4.769], [-11.561, 11.561, 4.769], [-11.561, 15.415, 4.769], [-3.854, 11.561, 4.769], [-7.708, 11.561, 4.769], [0.0, 7.708, 4.769], [-3.854, 7.708, 4.769], [-0.033, 1.926, 6.1], [-0.022, 5.789, 6.141], [-11.582, 13.469, 6.212], [-11.575, 17.318, 6.192], [-7.717, 9.634, 6.093], [-7.68, 13.489, 6.086], [-3.836, 5.791, 6.134], [-3.808, 9.643, 6.116], [-5.769, 9.665, 7.397], [-9.56, 13.401, 7.459], [-5.779, 13.476, 7.468], [1.914, 5.778, 7.486], [1.846, 1.93, 7.498], [-5.735, 5.834, 7.516], [-1.942, 5.81, 7.543], [-9.672, 17.298, 7.637], [-9.43, 11.509, 8.848], [-1.903, 7.768, 8.871], [-5.799, 11.556, 8.789], [-5.866, 7.808, 8.821], [1.804, 3.866, 8.847], [-1.836, 3.844, 8.864], [-13.744, 15.455, 8.905], [-9.378, 15.203, 8.95], [-3.978, 8.347, 10.024], [-11.246, 11.527, 10.278], [-7.81, 8.033, 10.204], [-7.571, 11.151, 10.321], [3.57, 3.785, 10.382], [0.005, 4.01, 10.432], [-3.476, 3.562, 10.456], [-12.33, 15.931, 10.678], [-10.516, 14.547, 10.765], [-1.882, 7.741, 11.257], [-3.586, 10.042, 11.792], [2.321, 5.246, 12.077], [1.13, 2.514, 12.107], [-2.397, 5.823, 12.222], [-7.956, 9.583, 12.161], [-6.572, 13.951, 12.134], [-5.694, 9.287, 12.296], [0.023, 5.712, 12.272], [-12.033, 17.654, 12.333], [-9.592, 17.151, 12.364], [-4.424, 7.265, 12.463], [-11.118, 12.949, 12.293], [-6.037, 11.586, 12.451], [-14.077, 15.713, 12.474], [-9.089, 14.814, 12.464], [-1.84, 3.677, 12.494], [-1.73, 9.273, 12.913], [1.567, 3.987, 13.886], [-0.313, 2.04, 13.978], [-6.455, 8.079, 14.117], [-1.58, 7.116, 14.079], [-9.504, 11.25, 13.939], [-3.499, 5.196, 14.164], [-7.589, 13.158, 14.045], [-4.557, 10.063, 14.263], [-12.568, 14.366, 14.206], [-10.673, 16.229, 14.19], [-7.063, 10.672, 14.802], [-13.182, 16.847, 14.835], [-10.069, 13.75, 14.817], [-0.879, 4.554, 14.848], [0.999, 6.476, 14.861], [-5.064, 12.608, 14.848], [-8.122, 15.696, 14.859], [-11.325, 18.775, 14.872], [-4.004, 7.625, 15.109], [-2.094, 9.509, 15.13], [-11.656, 15.327, 16.523], [0.665, 2.992, 16.386], [-2.41, 6.072, 16.506], [-5.54, 9.134, 16.562], [-8.585, 12.225, 16.395], [-9.733, 17.244, 16.429], [2.58, 4.906, 16.387], [-0.502, 7.962, 16.541], [-3.608, 11.086, 16.567], [-6.635, 14.17, 16.315], [-14.177, 15.892, 17.202], [-1.84, 3.559, 17.214], [-4.925, 6.638, 17.361], [-8.028, 9.729, 17.224], [-11.084, 12.825, 17.228], [-12.245, 17.83, 17.213], [0.092, 5.482, 17.234], [-3.023, 8.556, 17.4], [-6.098, 11.657, 17.214], [-9.146, 14.749, 17.219], [-12.635, 14.359, 18.852], [-0.31, 2.001, 18.747], [-3.384, 5.088, 18.881], [-6.473, 8.176, 18.894], [-9.561, 11.283, 18.735], [-10.688, 16.296, 18.838], [1.619, 3.934, 18.769], [-1.46, 7.016, 18.894], [-4.548, 10.112, 18.918], [-7.625, 13.209, 18.747], [-11.284, 18.765, 19.642], [1.042, 6.442, 19.66], [-2.039, 9.548, 19.787], [-5.105, 12.632, 19.572], [-8.215, 15.726, 19.605], [-13.197, 16.852, 19.544], [-0.882, 4.505, 19.595], [-3.981, 7.598, 19.723], [-7.062, 10.678, 19.558], [-10.142, 13.8, 19.61]]}, "structure_relaxed_in_r2scan": {"lattice_angstrom": [[3.854, 3.854, 0.0], [-15.415, 15.415, 0.0], [5.262, -4.583, 34.747]], "species": ["Mo", "Rh", "Rh", "Rh", "Mo", "Rh", "Rh", "Mo", "Mo", "Mo", "Rh", "Rh", "Rh", "Rh", "Rh", "Rh", "Rh", "Rh", "Rh", "Rh", "P", "P", "Rh", "Rh", "Rh", "Rh", "Rh", "P", "Rh", "P", "Rh", "P", "P", "Rh", "P", "Rh", "Rh", "Rh", "P", "Ga", "Ga", "Ga", "Rh", "Ga", "Ga", "Ga", "Ga", "Ga", "P", "P", "P", "P", "P", "P", "P", "P", "Ga", "Ga", "Ga", "Ga", "Ga", "Ga", "Ga", "Ga", "P", "P", "P", "P", "P", "P", "P", "P", "Ga", "Ga", "Ga", "Ga", "Ga", "Ga", "Ga", "Ga", "P", "P", "P", "P", "P", "P", "P", "P", "Ga", "Ga", "Ga", "Ga", "Ga", "Ga", "Ga", "Ga", "P", "P", "P", "P", "P", "P", "P", "P", "Ga", "Ga", "Ga", "Ga", "Ga", "Ga", "Ga", "Ga", "P", "P", "P", "P", "P", "P", "P", "P", "Ga", "Ga", "Ga", "Ga", "Ga", "Ga", "Ga", "Ga", "P", "P", "P", "P", "P", "P", "P", "P", "Ga", "Ga", "Ga", "Ga", "Ga", "Ga", "Ga", "Ga", "P", "P", "P", "P", "P", "P", "P", "P", "Ga", "Ga", "Ga", "Ga", "Ga", "Ga", "Ga", "Ga", "P", "Rh", "Rh", "P", "P", "P", "Rh", "P", "P", "Rh", "Rh", "P", "Rh", "Rh", "Rh", "Rh", "Rh", "Rh", "P", "Rh", "Rh", "Rh", "Rh", "Rh", "Rh", "Rh", "Rh", "Rh", "Rh", "Mo", "Mo", "Mo", "Mo", "Rh", "Rh", "Rh", "Rh", "Mo", "Rh", "Rh", "Rh", "Rh", "Rh", "Rh", "Mo", "Mo", "Mo", "Mo", "Mo", "Rh", "Rh", "Rh", "Rh", "Rh", "Rh", "Rh", "Rh", "Rh", "Rh", "Rh", "Rh", "Rh", "Rh", "Rh", "Rh", "Rh", "Rh", "Rh", "Rh", "Mo", "Mo", "Mo", "Mo", "Mo", "Rh", "Rh", "Rh", "Rh", "Rh"], "cartesian_positions_angstrom": [[-13.902, 16.797, -13.81], [-2.66, 9.474, -13.679], [-11.954, 18.783, -13.719], [-5.743, 12.561, -13.53], [-4.592, 7.486, -13.599], [-8.893, 15.766, -13.494], [0.516, 6.313, -13.519], [-7.697, 10.643, -13.46], [-10.799, 13.751, -13.456], [-1.502, 4.476, -13.533], [-11.43, 16.283, -12.908], [-8.297, 13.188, -12.753], [-4.002, 5.058, -12.879], [-5.17, 9.983, -12.692], [-2.06, 6.903, -12.814], [-13.373, 14.39, -12.712], [-7.052, 8.145, -12.718], [-10.246, 11.322, -12.667], [-0.824, 1.896, -12.615], [1.048, 3.829, -12.661], [3.08, 3.497, -11.466], [-4.628, 8.01, -11.28], [-6.8, 11.71, -11.071], [-2.476, 3.652, -11.209], [-13.621, 16.916, -11.296], [-9.739, 14.74, -11.134], [-8.737, 9.75, -11.102], [-4.546, 11.298, -10.978], [-2.724, 9.21, -10.963], [-0.91, 7.777, -11.047], [-0.472, 5.492, -10.898], [-7.367, 14.146, -10.814], [-11.994, 15.182, -10.946], [-11.886, 12.952, -10.751], [-0.258, 3.132, -10.683], [-11.092, 17.272, -10.46], [-6.49, 8.169, -9.908], [-0.306, 0.984, -9.741], [-7.284, 10.265, -9.419], [-2.18, 5.58, -9.109], [1.315, 5.841, -9.163], [-10.125, 13.462, -9.0], [-3.977, 7.648, -8.857], [-5.143, 5.437, -8.87], [-9.584, 9.72, -8.703], [-13.312, 13.363, -8.698], [-4.119, 10.109, -8.757], [2.373, 1.816, -8.788], [2.041, 3.878, -7.704], [-5.746, 11.545, -7.509], [-6.029, 7.493, -7.67], [-1.857, 7.456, -7.54], [-2.022, 3.755, -7.564], [-9.639, 15.275, -7.437], [-9.685, 11.667, -7.482], [-13.413, 15.353, -7.423], [-7.746, 7.742, -6.053], [-7.715, 11.571, -6.147], [-3.795, 3.833, -6.08], [-3.81, 7.719, -6.185], [3.859, 3.867, -6.157], [0.005, 3.845, -6.25], [-11.584, 11.548, -6.1], [-11.521, 15.415, -6.07], [-7.708, 9.634, -4.769], [-7.708, 13.488, -4.769], [-3.854, 5.781, -4.769], [-3.854, 9.634, -4.769], [0.0, 1.927, -4.769], [0.0, 5.781, -4.769], [-11.561, 13.488, -4.769], [-11.561, 17.342, -4.769], [-5.781, 5.781, -3.406], [-5.781, 9.634, -3.406], [-1.927, 1.927, -3.406], [-1.927, 5.781, -3.406], [-9.634, 17.342, -3.406], [1.927, 1.927, -3.406], [-9.634, 9.634, -3.406], [-9.634, 13.488, -3.406], [-5.781, 7.708, -2.044], [-5.781, 11.561, -2.044], [-1.927, 3.854, -2.044], [-1.927, 7.708, -2.044], [-13.488, 15.415, -2.044], [1.927, 3.854, -2.044], [-9.634, 11.561, -2.044], [-9.634, 15.415, -2.044], [-3.854, 3.854, -0.681], [-3.854, 7.708, -0.681], [3.854, 3.854, -0.681], [0.0, 3.854, -0.681], [-11.561, 11.561, -0.681], [-11.561, 15.415, -0.681], [-3.854, 11.561, -0.681], [-7.708, 11.561, -0.681], [-3.854, 5.781, 0.681], [-3.854, 9.634, 0.681], [0.0, 1.927, 0.681], [0.0, 5.781, 0.681], [-11.561, 13.488, 0.681], [-11.561, 17.342, 0.681], [-7.708, 9.634, 0.681], [-7.708, 13.488, 0.681], [-1.927, 1.927, 2.044], [-1.927, 5.781, 2.044], [-9.634, 17.342, 2.044], [1.927, 1.927, 2.044], [-9.634, 9.634, 2.044], [-9.634, 13.488, 2.044], [-5.781, 5.781, 2.044], [-5.781, 9.634, 2.044], [-1.927, 3.854, 3.406], [-1.927, 7.708, 3.406], [-13.488, 15.415, 3.406], [1.927, 3.854, 3.406], [-9.634, 11.561, 3.406], [-9.634, 15.415, 3.406], [-5.781, 7.708, 3.406], [-5.781, 11.561, 3.406], [3.854, 3.854, 4.769], [0.0, 3.854, 4.769], [-11.561, 11.561, 4.769], [-11.561, 15.415, 4.769], [-3.854, 11.561, 4.769], [-7.708, 11.561, 4.769], [0.0, 7.708, 4.769], [-3.854, 7.708, 4.769], [-0.028, 1.929, 6.099], [-0.015, 5.787, 6.14], [-11.577, 13.468, 6.208], [-11.575, 17.322, 6.185], [-7.716, 9.638, 6.097], [-7.686, 13.492, 6.093], [-3.832, 5.788, 6.133], [-3.805, 9.644, 6.113], [-5.763, 9.671, 7.395], [-9.564, 13.393, 7.474], [-5.781, 13.484, 7.472], [1.923, 5.774, 7.484], [1.849, 1.937, 7.497], [-5.735, 5.833, 7.516], [-1.934, 5.804, 7.542], [-9.674, 17.303, 7.633], [-9.429, 11.508, 8.88], [-1.905, 7.763, 8.851], [-5.798, 11.567, 8.783], [-5.856, 7.809, 8.806], [1.82, 3.873, 8.852], [-1.834, 3.833, 8.871], [-13.736, 15.46, 8.9], [-9.394, 15.207, 8.964], [-3.942, 8.344, 9.982], [-11.264, 11.532, 10.29], [-7.796, 7.974, 10.194], [-7.548, 11.154, 10.34], [3.584, 3.768, 10.388], [0.019, 3.994, 10.421], [-3.458, 3.591, 10.484], [-12.354, 15.935, 10.708], [-10.537, 14.553, 10.792], [-1.857, 7.755, 11.25], [-3.626, 10.001, 11.787], [2.301, 5.31, 12.059], [1.125, 2.515, 12.091], [-2.42, 5.834, 12.178], [-7.958, 9.557, 12.158], [-6.566, 13.901, 12.135], [-5.706, 9.289, 12.324], [0.003, 5.702, 12.272], [-12.034, 17.664, 12.382], [-9.615, 17.187, 12.356], [-4.444, 7.222, 12.439], [-11.139, 12.96, 12.312], [-6.061, 11.581, 12.476], [-14.086, 15.718, 12.506], [-9.078, 14.829, 12.454], [-1.842, 3.699, 12.518], [-1.774, 9.265, 12.92], [1.561, 4.016, 13.865], [-0.326, 2.049, 13.99], [-6.456, 8.047, 14.101], [-1.589, 7.111, 14.069], [-9.5, 11.243, 13.927], [-3.484, 5.198, 14.168], [-7.595, 13.154, 14.049], [-4.558, 10.047, 14.257], [-12.596, 14.369, 14.205], [-10.667, 16.239, 14.186], [-7.064, 10.65, 14.809], [-13.191, 16.853, 14.805], [-10.083, 13.752, 14.787], [-0.872, 4.559, 14.854], [0.994, 6.501, 14.856], [-5.051, 12.59, 14.839], [-8.126, 15.7, 14.848], [-11.35, 18.792, 14.872], [-3.992, 7.63, 15.095], [-2.086, 9.498, 15.132], [-11.66, 15.337, 16.502], [0.66, 2.995, 16.389], [-2.416, 6.077, 16.527], [-5.532, 9.126, 16.569], [-8.595, 12.217, 16.375], [-9.734, 17.242, 16.422], [2.58, 4.908, 16.384], [-0.501, 7.951, 16.544], [-3.604, 11.08, 16.549], [-6.644, 14.163, 16.292], [-14.18, 15.89, 17.194], [-1.838, 3.558, 17.221], [-4.919, 6.635, 17.356], [-8.036, 9.72, 17.205], [-11.095, 12.827, 17.199], [-12.246, 17.833, 17.208], [0.097, 5.485, 17.243], [-3.026, 8.558, 17.396], [-6.101, 11.652, 17.194], [-9.149, 14.74, 17.187], [-12.639, 14.364, 18.83], [-0.307, 2.005, 18.754], [-3.379, 5.087, 18.9], [-6.481, 8.173, 18.89], [-9.564, 11.277, 18.706], [-10.69, 16.293, 18.826], [1.614, 3.93, 18.786], [-1.456, 7.02, 18.907], [-4.552, 10.117, 18.92], [-7.641, 13.19, 18.735], [-11.285, 18.775, 19.629], [1.044, 6.438, 19.678], [-2.034, 9.549, 19.786], [-5.11, 12.639, 19.577], [-8.216, 15.726, 19.574], [-13.199, 16.854, 19.534], [-0.874, 4.498, 19.612], [-3.981, 7.603, 19.699], [-7.081, 10.683, 19.536], [-10.142, 13.782, 19.592]]}}, {"contact_face": "(10-11)", "contact_strains_percent": [-0.2, -0.9], "area_angstrom2": 104.0, "formula": "Ga56Mo24P64Rh85", "electron_barrier_eV": 1.23, "hole_barrier_eV": 1.0, "interface_energy_J_per_m2": 0.57, "rough_electron_barriers_at_the_semiconductors_upper_and_lower_faces_from_the_field_in_its_middle_eV": [1.46, 1.01], "depth_of_the_deepest_atom_whose_bonding_differs_from_the_bulks_angstrom": 4.0, "k_mesh": [6, 2, 1], "largest_force_eV_per_angstrom": 0.115, "relaxation_settled": true, "thickest_mixed_layer_angstrom": 3.5, "contact_atoms": 109, "contact_atoms_over_3.6_angstrom_from_the_semiconductors": 62, "structure_from_the_learned_potential": {"lattice_angstrom": [[3.854, 3.854, 0.0], [-15.415, 11.561, 0.0], [6.272, -2.462, 37.552]], "species": ["Rh", "Rh", "Rh", "Rh", "Rh", "Rh", "Rh", "Rh", "Rh", "Mo", "Mo", "Mo", "Rh", "Mo", "Mo", "Rh", "Rh", "Mo", "Rh", "Rh", "P", "Rh", "Rh", "Rh", "Rh", "Rh", "Rh", "Rh", "Rh", "P", "P", "Rh", "P", "P", "P", "P", "P", "Rh", "Ga", "Ga", "Ga", "Ga", "Ga", "Ga", "Ga", "P", "P", "P", "P", "P", "P", "P", "Ga", "Ga", "Ga", "Ga", "Ga", "Ga", "Ga", "P", "P", "P", "P", "P", "P", "P", "Ga", "Ga", "Ga", "Ga", "Ga", "Ga", "Ga", "P", "P", "P", "P", "P", "P", "P", "Ga", "Ga", "Ga", "Ga", "Ga", "Ga", "Ga", "P", "P", "P", "P", "P", "P", "P", "Ga", "Ga", "Ga", "Ga", "Ga", "Ga", "Ga", "P", "P", "P", "P", "P", "P", "P", "Ga", "Ga", "Ga", "Ga", "Ga", "Ga", "Ga", "P", "P", "P", "P", "P", "P", "P", "Ga", "Ga", "Ga", "Ga", "Ga", "Ga", "Ga", "P", "P", "P", "P", "P", "P", "P", "Ga", "Ga", "Ga", "Ga", "Ga", "Rh", "Ga", "Rh", "Ga", "Rh", "P", "P", "Rh", "P", "P", "P", "Rh", "Rh", "Rh", "Rh", "Rh", "P", "Rh", "Rh", "Rh", "Rh", "P", "Rh", "Rh", "Mo", "Mo", "Rh", "Mo", "Mo", "Mo", "Rh", "Rh", "Mo", "Rh", "Rh", "Rh", "Rh", "Rh", "Rh", "Rh", "Rh", "Rh", "Rh", "Rh", "Rh", "Rh", "Mo", "Mo", "Mo", "Rh", "Rh", "Rh", "Mo", "Mo", "Mo", "Rh", "Rh", "Rh", "Rh", "Rh", "Rh", "Rh", "Rh", "Rh", "Rh", "Rh", "Rh", "Rh", "Rh", "Rh", "Mo", "Mo", "Mo", "Rh", "Rh", "Rh", "Mo", "Mo", "Mo", "Rh", "Rh", "Rh", "Rh", "Rh", "Rh", "Rh", "Rh", "Rh"], "cartesian_positions_angstrom": [[-4.0, 4.038, -14.681], [-8.488, 8.455, -14.617], [-2.088, 5.968, -14.601], [-6.561, 10.421, -14.594], [-11.067, 14.9, -14.551], [-12.976, 12.984, -14.533], [-9.074, 10.812, -13.765], [-2.477, 8.427, -13.568], [0.014, 1.95, -13.527], [-4.466, 6.386, -13.564], [-10.843, 8.879, -13.519], [1.98, 3.83, -13.474], [0.149, 5.729, -13.197], [-1.851, 3.724, -13.148], [-8.177, 6.367, -13.104], [-12.734, 10.697, -13.098], [-6.328, 8.298, -12.976], [-10.786, 12.718, -12.969], [-4.26, 4.153, -11.874], [-15.091, 11.452, -11.787], [-8.602, 11.605, -11.769], [-2.056, 5.829, -11.646], [-13.275, 13.511, -11.545], [-6.435, 10.704, -11.559], [-3.894, 7.8, -11.486], [-8.945, 9.315, -11.495], [-1.754, 1.701, -11.398], [0.024, 3.795, -11.376], [-6.186, 6.305, -11.144], [-12.148, 11.582, -11.185], [-7.028, 8.467, -10.759], [-11.602, 9.477, -10.694], [0.0, 6.049, -10.577], [-4.494, 9.753, -10.581], [-3.974, 5.813, -10.355], [0.201, 1.768, -10.274], [-11.406, 13.838, -10.087], [-10.143, 11.88, -10.138], [-9.797, 9.401, -9.084], [-1.913, 5.786, -8.984], [-1.943, 1.938, -8.896], [-5.774, 5.795, -8.764], [-5.931, 9.545, -8.776], [-13.372, 13.558, -8.75], [-12.911, 9.717, -8.671], [-9.635, 11.462, -7.582], [-1.924, 3.879, -7.575], [-1.945, 7.673, -7.537], [-9.651, 7.661, -7.503], [1.902, 3.928, -7.465], [-13.441, 11.601, -7.442], [-5.782, 7.675, -7.393], [-7.724, 11.555, -6.151], [-3.827, 7.705, -6.097], [-7.74, 7.699, -6.1], [-0.031, 3.861, -6.127], [-3.851, 3.857, -6.159], [-11.5, 11.573, -6.119], [0.005, 0.004, -6.12], [-11.561, 9.634, -4.769], [-7.708, 5.781, -4.769], [-7.708, 9.634, -4.769], [0.0, 5.781, -4.769], [-3.854, 5.781, -4.769], [-11.561, 13.488, -4.769], [0.0, 1.927, -4.769], [-5.781, 9.634, -3.406], [-1.927, 5.781, -3.406], [-5.781, 5.781, -3.406], [1.927, 1.927, -3.406], [-1.927, 1.927, -3.406], [-9.634, 9.634, -3.406], [-9.634, 13.488, -3.406], [-9.634, 7.708, -2.044], [-1.927, 7.708, -2.044], [-5.781, 7.708, -2.044], [1.927, 3.854, -2.044], [-1.927, 3.854, -2.044], [-9.634, 11.561, -2.044], [-13.488, 11.561, -2.044], [-3.854, 7.708, -0.681], [0.0, 3.854, -0.681], [-3.854, 3.854, -0.681], [-11.561, 11.561, -0.681], [0.0, 0.0, -0.681], [-7.708, 7.708, -0.681], [-7.708, 11.561, -0.681], [-7.708, 5.781, 0.681], [0.0, 5.781, 0.681], [-3.854, 5.781, 0.681], [-11.561, 13.488, 0.681], [0.0, 1.927, 0.681], [-7.708, 9.634, 0.681], [-11.561, 9.634, 0.681], [-1.927, 5.781, 2.044], [1.927, 1.927, 2.044], [-1.927, 1.927, 2.044], [-9.634, 9.634, 2.044], [-9.634, 13.488, 2.044], [-5.781, 5.781, 2.044], [-5.781, 9.634, 2.044], [-1.927, 7.708, 3.406], [1.927, 3.854, 3.406], [-1.927, 3.854, 3.406], [-9.634, 11.561, 3.406], [-13.488, 11.561, 3.406], [-5.781, 7.708, 3.406], [-9.634, 7.708, 3.406], [0.0, 3.854, 4.769], [-11.561, 11.561, 4.769], [0.0, 0.0, 4.769], [-7.708, 7.708, 4.769], [-7.708, 11.561, 4.769], [-3.854, 3.854, 4.769], [-3.854, 7.708, 4.769], [0.05, 5.786, 6.098], [-11.567, 13.471, 6.156], [-0.026, 1.932, 6.142], [-7.723, 9.638, 6.177], [-11.536, 9.636, 6.167], [-3.863, 5.78, 6.084], [-7.738, 5.778, 6.101], [-1.894, 5.788, 7.36], [-5.805, 5.754, 7.407], [-13.526, 13.464, 7.515], [-5.769, 9.62, 7.511], [-9.618, 13.475, 7.525], [-1.932, 2.002, 7.551], [-9.638, 9.652, 7.608], [-1.91, 7.681, 8.708], [-5.739, 7.625, 8.816], [1.94, 3.841, 8.88], [-13.744, 11.543, 8.905], [-1.953, 4.022, 8.873], [-9.513, 7.642, 8.951], [-9.611, 11.613, 8.991], [-3.792, 7.321, 10.058], [-7.622, 11.493, 10.209], [0.001, 4.431, 10.226], [-3.959, 4.182, 10.213], [-7.544, 7.427, 10.305], [-11.702, 15.156, 10.306], [-11.099, 12.653, 10.721], [1.29, 2.22, 10.79], [-1.203, 1.871, 10.967], [-12.991, 11.148, 11.01], [-3.393, 9.169, 11.641], [-11.479, 9.607, 11.723], [0.424, 6.334, 11.91], [-7.143, 9.097, 12.004], [-1.666, 5.588, 12.239], [-11.005, 14.848, 12.42], [-5.101, 4.897, 12.475], [-3.362, 6.968, 12.482], [-7.489, 11.312, 12.664], [-9.417, 9.438, 12.699], [-0.544, 3.651, 12.687], [1.427, 2.324, 13.035], [-9.452, 13.227, 13.131], [-5.113, 8.91, 13.211], [-6.934, 6.951, 13.21], [-11.33, 11.358, 13.232], [-2.185, 2.399, 13.763], [-2.817, 4.741, 14.132], [-11.963, 13.844, 14.247], [-13.744, 11.823, 14.346], [-1.042, 6.823, 14.342], [-9.317, 7.392, 14.442], [-7.441, 9.32, 14.522], [-4.812, 6.646, 14.726], [-11.142, 9.223, 14.817], [-2.845, 8.55, 14.766], [-9.212, 11.16, 14.844], [1.598, 4.103, 14.873], [-0.18, 2.066, 14.872], [-0.718, 4.577, 15.893], [-11.608, 11.629, 15.931], [-5.22, 9.029, 15.938], [-9.704, 13.529, 15.931], [-7.15, 7.095, 15.945], [-2.669, 2.658, 15.982], [-13.469, 13.447, 16.511], [-7.059, 10.906, 16.545], [-4.517, 4.5, 16.428], [-11.576, 15.372, 16.438], [-9.006, 8.97, 16.554], [-2.596, 6.381, 16.4], [-0.464, 2.383, 17.553], [-9.463, 11.379, 17.559], [-3.049, 8.78, 17.521], [1.434, 4.317, 17.52], [-11.406, 9.459, 17.551], [-4.978, 6.868, 17.512], [-0.44, 6.145, 18.067], [-13.232, 11.294, 18.071], [-6.826, 8.711, 18.095], [-2.326, 4.233, 18.077], [-11.3, 13.217, 18.088], [-8.749, 6.776, 18.111], [-2.81, 6.614, 19.127], [-0.223, 0.217, 19.131], [-9.227, 9.182, 19.201], [-4.718, 4.694, 19.126], [1.707, 2.144, 19.162], [-7.294, 11.112, 19.202], [-0.148, 3.982, 19.682], [-9.121, 12.957, 19.698], [-6.569, 6.522, 19.674], [-2.072, 2.052, 19.679], [-11.056, 11.031, 19.686], [-4.652, 8.447, 19.682], [-2.557, 4.441, 20.772], [-11.522, 13.454, 20.76], [-8.985, 6.986, 20.808], [-0.611, 6.371, 20.755], [-13.467, 11.512, 20.744], [-7.057, 8.922, 20.796], [-2.46, 8.195, 21.208], [0.112, 1.807, 21.282], [-8.87, 10.773, 21.34], [-4.39, 6.264, 21.312], [2.056, 3.751, 21.29], [-10.797, 8.827, 21.362], [-4.911, 8.672, 22.359], [-2.26, 2.305, 22.394], [-11.271, 11.265, 22.306], [-6.815, 6.702, 22.332], [-0.319, 4.232, 22.373], [-9.365, 13.191, 22.346]]}, "structure_relaxed_in_r2scan": {"lattice_angstrom": [[3.854, 3.854, 0.0], [-15.415, 11.561, 0.0], [6.33, -2.51, 37.574]], "species": ["Rh", "Rh", "Rh", "Rh", "Rh", "Rh", "Rh", "Rh", "Rh", "Mo", "Mo", "Mo", "Rh", "Mo", "Mo", "Rh", "Rh", "Mo", "Rh", "Rh", "P", "Rh", "Rh", "Rh", "Rh", "Rh", "Rh", "Rh", "Rh", "P", "P", "Rh", "P", "P", "P", "P", "P", "Rh", "Ga", "Ga", "Ga", "Ga", "Ga", "Ga", "Ga", "P", "P", "P", "P", "P", "P", "P", "Ga", "Ga", "Ga", "Ga", "Ga", "Ga", "Ga", "P", "P", "P", "P", "P", "P", "P", "Ga", "Ga", "Ga", "Ga", "Ga", "Ga", "Ga", "P", "P", "P", "P", "P", "P", "P", "Ga", "Ga", "Ga", "Ga", "Ga", "Ga", "Ga", "P", "P", "P", "P", "P", "P", "P", "Ga", "Ga", "Ga", "Ga", "Ga", "Ga", "Ga", "P", "P", "P", "P", "P", "P", "P", "Ga", "Ga", "Ga", "Ga", "Ga", "Ga", "Ga", "P", "P", "P", "P", "P", "P", "P", "Ga", "Ga", "Ga", "Ga", "Ga", "Ga", "Ga", "P", "P", "P", "P", "P", "P", "P", "Ga", "Ga", "Ga", "Ga", "Ga", "Rh", "Ga", "Rh", "Ga", "Rh", "P", "P", "Rh", "P", "P", "P", "Rh", "Rh", "Rh", "Rh", "Rh", "P", "Rh", "Rh", "Rh", "Rh", "P", "Rh", "Rh", "Mo", "Mo", "Rh", "Mo", "Mo", "Mo", "Rh", "Rh", "Mo", "Rh", "Rh", "Rh", "Rh", "Rh", "Rh", "Rh", "Rh", "Rh", "Rh", "Rh", "Rh", "Rh", "Mo", "Mo", "Mo", "Rh", "Rh", "Rh", "Mo", "Mo", "Mo", "Rh", "Rh", "Rh", "Rh", "Rh", "Rh", "Rh", "Rh", "Rh", "Rh", "Rh", "Rh", "Rh", "Rh", "Rh", "Mo", "Mo", "Mo", "Rh", "Rh", "Rh", "Mo", "Mo", "Mo", "Rh", "Rh", "Rh", "Rh", "Rh", "Rh", "Rh", "Rh", "Rh"], "cartesian_positions_angstrom": [[-4.02, 4.058, -14.7], [-8.512, 8.49, -14.616], [-2.127, 5.988, -14.58], [-6.578, 10.476, -14.605], [-11.085, 14.925, -14.623], [-13.006, 13.008, -14.604], [-9.13, 10.872, -13.784], [-2.499, 8.483, -13.623], [-0.039, 1.961, -13.619], [-4.512, 6.379, -13.564], [-10.876, 8.949, -13.554], [1.94, 3.878, -13.527], [0.144, 5.726, -13.214], [-1.86, 3.754, -13.141], [-8.215, 6.432, -13.051], [-12.786, 10.732, -13.1], [-6.311, 8.298, -12.995], [-10.832, 12.75, -13.017], [-4.232, 4.153, -11.918], [-15.206, 11.408, -11.849], [-8.518, 11.64, -11.802], [-2.026, 5.805, -11.591], [-13.361, 13.42, -11.846], [-6.429, 10.679, -11.514], [-3.862, 7.81, -11.546], [-8.964, 9.342, -11.556], [-1.738, 1.728, -11.416], [0.088, 3.771, -11.462], [-6.197, 6.39, -11.091], [-12.084, 11.632, -11.195], [-7.064, 8.531, -10.724], [-11.632, 9.548, -10.672], [0.025, 6.064, -10.566], [-4.468, 9.727, -10.578], [-3.999, 5.816, -10.376], [0.264, 1.764, -10.321], [-11.585, 13.751, -10.183], [-10.075, 11.868, -10.173], [-9.758, 9.422, -9.131], [-1.966, 5.778, -8.988], [-2.05, 1.942, -8.914], [-5.739, 5.806, -8.741], [-5.901, 9.535, -8.758], [-13.464, 13.523, -8.699], [-12.956, 9.697, -8.663], [-9.618, 11.447, -7.571], [-1.919, 3.875, -7.581], [-1.941, 7.669, -7.547], [-9.64, 7.684, -7.529], [1.899, 3.932, -7.471], [-13.449, 11.574, -7.408], [-5.767, 7.675, -7.366], [-7.712, 11.556, -6.156], [-3.813, 7.704, -6.095], [-7.742, 7.701, -6.105], [-0.035, 3.861, -6.129], [-3.848, 3.855, -6.169], [-11.482, 11.566, -6.119], [-0.012, 0.002, -6.114], [-11.561, 9.634, -4.769], [-7.708, 5.781, -4.769], [-7.708, 9.634, -4.769], [0.0, 5.781, -4.769], [-3.854, 5.781, -4.769], [-11.561, 13.488, -4.769], [0.0, 1.927, -4.769], [-5.781, 9.634, -3.406], [-1.927, 5.781, -3.406], [-5.781, 5.781, -3.406], [1.927, 1.927, -3.406], [-1.927, 1.927, -3.406], [-9.634, 9.634, -3.406], [-9.634, 13.488, -3.406], [-9.634, 7.708, -2.044], [-1.927, 7.708, -2.044], [-5.781, 7.708, -2.044], [1.927, 3.854, -2.044], [-1.927, 3.854, -2.044], [-9.634, 11.561, -2.044], [-13.488, 11.561, -2.044], [-3.854, 7.708, -0.681], [0.0, 3.854, -0.681], [-3.854, 3.854, -0.681], [-11.561, 11.561, -0.681], [0.0, 0.0, -0.681], [-7.708, 7.708, -0.681], [-7.708, 11.561, -0.681], [-7.708, 5.781, 0.681], [0.0, 5.781, 0.681], [-3.854, 5.781, 0.681], [-11.561, 13.488, 0.681], [0.0, 1.927, 0.681], [-7.708, 9.634, 0.681], [-11.561, 9.634, 0.681], [-1.927, 5.781, 2.044], [1.927, 1.927, 2.044], [-1.927, 1.927, 2.044], [-9.634, 9.634, 2.044], [-9.634, 13.488, 2.044], [-5.781, 5.781, 2.044], [-5.781, 9.634, 2.044], [-1.927, 7.708, 3.406], [1.927, 3.854, 3.406], [-1.927, 3.854, 3.406], [-9.634, 11.561, 3.406], [-13.488, 11.561, 3.406], [-5.781, 7.708, 3.406], [-9.634, 7.708, 3.406], [0.0, 3.854, 4.769], [-11.561, 11.561, 4.769], [0.0, 0.0, 4.769], [-7.708, 7.708, 4.769], [-7.708, 11.561, 4.769], [-3.854, 3.854, 4.769], [-3.854, 7.708, 4.769], [0.052, 5.784, 6.097], [-11.547, 13.472, 6.14], [-0.028, 1.929, 6.144], [-7.722, 9.641, 6.171], [-11.528, 9.634, 6.161], [-3.859, 5.782, 6.084], [-7.736, 5.777, 6.1], [-1.892, 5.783, 7.364], [-5.804, 5.753, 7.405], [-13.505, 13.446, 7.488], [-5.774, 9.623, 7.5], [-9.602, 13.488, 7.524], [-1.941, 1.97, 7.567], [-9.632, 9.664, 7.605], [-1.894, 7.682, 8.712], [-5.749, 7.63, 8.806], [1.939, 3.788, 8.866], [-13.704, 11.542, 8.898], [-1.974, 4.016, 8.869], [-9.509, 7.645, 8.935], [-9.599, 11.63, 8.978], [-3.79, 7.315, 10.016], [-7.617, 11.514, 10.185], [-0.023, 4.428, 10.214], [-3.966, 4.147, 10.252], [-7.557, 7.394, 10.28], [-11.682, 15.158, 10.279], [-11.0, 12.624, 10.783], [1.292, 2.331, 10.865], [-1.16, 1.825, 11.04], [-13.011, 11.248, 11.069], [-3.405, 9.187, 11.633], [-11.501, 9.637, 11.7], [0.437, 6.264, 11.871], [-7.182, 9.028, 12.011], [-1.673, 5.697, 12.278], [-11.066, 14.872, 12.427], [-5.14, 4.844, 12.494], [-3.46, 6.946, 12.42], [-7.489, 11.291, 12.623], [-9.456, 9.488, 12.681], [-0.672, 3.693, 12.718], [1.36, 2.393, 13.098], [-9.486, 13.235, 13.083], [-5.1, 8.933, 13.237], [-6.923, 6.924, 13.255], [-11.384, 11.369, 13.251], [-2.287, 2.48, 13.807], [-2.861, 4.827, 14.235], [-11.979, 13.836, 14.288], [-13.793, 11.853, 14.316], [-1.056, 6.777, 14.326], [-9.319, 7.43, 14.441], [-7.429, 9.302, 14.479], [-4.814, 6.666, 14.734], [-11.167, 9.221, 14.778], [-2.849, 8.536, 14.829], [-9.219, 11.157, 14.823], [1.589, 4.137, 14.874], [-0.246, 2.116, 14.932], [-0.719, 4.616, 15.954], [-11.628, 11.635, 15.93], [-5.231, 9.05, 15.95], [-9.725, 13.55, 15.914], [-7.144, 7.112, 15.964], [-2.678, 2.67, 16.036], [-13.486, 13.477, 16.517], [-7.059, 10.912, 16.523], [-4.509, 4.527, 16.469], [-11.59, 15.384, 16.446], [-9.001, 8.989, 16.537], [-2.588, 6.401, 16.444], [-0.461, 2.408, 17.585], [-9.468, 11.397, 17.525], [-3.034, 8.785, 17.531], [1.444, 4.328, 17.56], [-11.412, 9.458, 17.539], [-4.966, 6.884, 17.534], [-0.425, 6.162, 18.105], [-13.243, 11.3, 18.059], [-6.817, 8.72, 18.076], [-2.311, 4.24, 18.108], [-11.313, 13.226, 18.084], [-8.754, 6.798, 18.117], [-2.794, 6.626, 19.156], [-0.214, 0.219, 19.144], [-9.23, 9.194, 19.174], [-4.704, 4.702, 19.149], [1.718, 2.153, 19.174], [-7.301, 11.119, 19.165], [-0.128, 3.99, 19.714], [-9.124, 12.956, 19.689], [-6.552, 6.527, 19.67], [-2.052, 2.064, 19.701], [-11.053, 11.038, 19.673], [-4.641, 8.459, 19.684], [-2.537, 4.444, 20.818], [-11.512, 13.462, 20.772], [-8.969, 6.999, 20.788], [-0.604, 6.383, 20.785], [-13.455, 11.505, 20.739], [-7.049, 8.93, 20.767], [-2.45, 8.197, 21.239], [0.135, 1.808, 21.317], [-8.867, 10.769, 21.306], [-4.378, 6.274, 21.309], [2.072, 3.751, 21.316], [-10.796, 8.834, 21.32], [-4.904, 8.664, 22.362], [-2.231, 2.314, 22.43], [-11.258, 11.258, 22.299], [-6.8, 6.724, 22.319], [-0.298, 4.238, 22.381], [-9.351, 13.181, 22.342]]}}], "notes_on_the_results": {"notes": ["in cells 1 and 2 the two interfaces together are rich in the semiconductor's anions, as the search could choose among a face's endings and add atoms; a real contact with fewer to draw on could have another barrier", "in all of its cells the two crystals have mixed, so the interface isn't abrupt: the barrier there is that of the mixed layer found, and not of the contact's own crystal and face, and the interface energy includes the heat of that reaction, as far as this thin cell and short search let it go", "the search could add or remove atoms at the chemical potentials given, as if from a reservoir, and the interface energy includes what that gained; had the two crystals been their only source, with pure elements left over, the same cells would give 1.01 J/m², or less if those elements reacted in turn"]}, "run_times": ["structure search with the learned potential PET-MAD, 4 runs (157 to 239 atoms): 945 to 1,499 s each on 16 vCPUs (AMD EPYC).", "r²SCAN relaxation in our DFT code, 2 runs (229 to 239 atoms): 420 to 1,567 s each on 60 vCPUs (Intel Xeon).", "r²SCAN single point in our DFT code (239 atoms): 692 s on 60 vCPUs (AMD EPYC).", "r²SCAN single point in our DFT code (229 atoms): 280 s on 60 vCPUs (AMD EPYC)."]}